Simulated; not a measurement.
{"series": "Guests making the same hops into vacancies of amorphous Ta₅₀Si₂₀N₃₀, in which only the guest changes", "guest": "P", "host": "amorphous Ta₅₀Si₂₀N₃₀", "what": "One P atom on a site of Ta, hopping into a vacancy of that site's element beside it. A real glass needn't diffuse by vacancies, which can close up, above all when it's warm.", "method": "Plane-wave PAW DFT in our DFT code, in neutral cells at the host's own lattice, with a Gaussian smearing of 0.1 eV and no vibrational terms. r²SCAN relaxed the atoms to about 0.025 eV/Å, and ran climbing-image elastic bands to 0.06, at the one k-point (¼, ¼, ¼) and without the program's default test that a top has only one unstable direction. Its energies are single points with a search for lower electronic states, on a shifted 2×2×2 mesh, with a smooth cutoff centred on 510 eV, and are extrapolated to no smearing. PBEsol and RPBE have the same structures, scaled to the host's volume in that functional, with no relaxation or search of their own, so a very low barrier can come out negative. They start from r²SCAN's state, or for a foreign guest from V to Ni afresh, with a moment on it.", "search": "The learned potential PET-MAD-S 1.6 tried 24 random vacancies, each with up to three of its nearest like atoms. 23 stayed open at both ends of a hop with a barrier, and each took its easiest such hop. r²SCAN ran 12 of them for the host's own atom, and these are among those that it confirmed. So they aren't a fair sample of all its sites, and probably favour that atom over a guest. A guest starts from that atom's band. The potential also relaxed three bowed paths for it, and r²SCAN ran the lowest that went another way, if that was about as low. Other neighbours' hops, and the vacancy's way back round the guest, weren't tried.", "definitions": "The substitution energy is that of exchanging a host atom for the guest, with both elements as reservoirs. It and the binding count from any lower state to which the host relaxed once its atom was put back (host_settled_by_eV). A vacancy's formation energy is against its own element too. The binding is positive where the guest makes the vacancy cheaper to form. The barrier is the path's top over its start. The activation over the host's own atom is the guest's barrier, less that atom's on the same hop and less the binding. An element's reference is its crystal, relaxed in each functional: black P, which swells by over 30% in RPBE; body-centred cubic Ta. A rate is (kT/h) exp(−barrier/kT), with that prefactor assumed, for a guest that is already at the start. It ignores the hop back, and so is no rate of diffusion. Neighbours lie within 0.45 Å of the sum of the two covalent radii. Charges and volumes are Bader's, and are null where the program warned of unstable basins at or beside the guest, and for Be, whose charges proved erratic. Moments are Hirshfeld's, and in a host that is otherwise no magnet a small one on the cell alone may be an artefact. atoms_near lists those within 3.6 Å of the guest, by their x, y and z from it in Å. band is at the one k-point, and gives each image's distance of the guest from its start in Å, and its energy in eV. Of the other bands, an unfinished one was usually stopped as too high, so its top is no saddle, and one to no well ends under 0.05 eV below its top. band's_warnings are the program's own codes. estimated_change_at_a_relaxed_volume_eV comes from the pressures and the bulk modulus, and isn't included in any value.", "lab_check": "This sort of host hasn't been checked. In metallic glasses, changes between guests in the main method's mean activation over the host's own atom missed those in measured activation energies of diffusion by 105% of their size.", "known_errors": "Sites differ, and one guest's barriers in one host scatter by a median 60% of their mean. A missed path leaves a barrier too high. Twice as many bowed paths from another seed moved 48 barriers by a mean of 0.000 eV (0.0% of their mean size). Going from the one k-point to the mesh moved 1309 barriers of voids and vacancies by a mean of 0.05 eV (5% of their mean size), and a 3×3×3 mesh then moved 16 voids' barriers by a mean of 0.02 eV (1% of their mean size). VASP's r²SCAN, on the same structures, differed from 23 barriers by a mean of 0.005 eV (0.5% of their mean size). The test of a top's order left 13 voids' barriers unchanged, 12 of them in metallic glasses. Three more, in trial cells of nitrides, gave no comparison, as the repeat found a lower start. No larger cell was tried.", "the_host": {"cells": "3 periodic cells with no surface, chosen from four or five for a low energy and no strong Bragg peak, though so small a cell can be partly ordered or demixed. Learned potentials quenched them from the melt (NEP89, under 1 GPa, at about 9, 30 and 100 K/ps), with springs to keep hot anions from pairing. The learned PET-MAD-S 1.6 annealed each briefly and kept whichever of 750 or more local disturbances, swaps of unlike atoms among them, lowered it, and r²SCAN relaxed it to about zero stress. Such a glass can still settle further, and a deposited film can be more porous, less pure or crystalline.", "atoms_in_a_cell": {"N": 33, "Si": 22, "Ta": 55}, "in_r²SCAN_without_spin": {"density_g_cm3": 12.28, "one_cell's_rough_bulk_modulus_GPa": 220, "states_at_the_Fermi_level_per_eV_and_atom": 0.37, "mean_Bader_charges_e": {"N": -1.72, "Si": -0.85, "Ta": 1.37}}}, "over_the_hops": {"on_Ta_sites": {"substitution_energy_eV": {"count": 4, "mean": {"r²SCAN": 1.78}, "r²SCAN's_range": [1.22, 2.61], "r²SCAN's_standard_error": 0.3, "methods'_agreement_beyond_0.05_eV": {"on_each_member's_sign": {"agree": 4, "disagree": 0}, "on_each_pair's_order": {"agree": 6, "disagree": 0}}}, "binding_to_the_vacancy_eV": {"count": 2, "mean": {"r²SCAN": 0.14, "PBEsol": 0.13, "RPBE": 0.09}, "r²SCAN's_range": [-0.27, 0.55], "r²SCAN's_standard_error": 0.41, "methods'_agreement_beyond_0.05_eV": {"on_each_member's_sign": {"agree": 2, "disagree": 0}, "on_each_pair's_order": {"agree": 1, "disagree": 0}}}, "barrier_eV": {"count": 4, "mean": {"r²SCAN": 0.41, "PBEsol": 0.32, "RPBE": 0.32}, "r²SCAN's_range": [0.13, 0.7], "r²SCAN's_standard_error": 0.12, "methods'_agreement_beyond_0.05_eV": {"on_each_member's_sign": {"agree": 4, "disagree": 0}, "on_each_pair's_order": {"agree": 5, "disagree": 1}}}, "activation_over_the_host's_own_atom_eV": {"count": 2, "mean": {"r²SCAN": -1.71, "PBEsol": -1.72, "RPBE": -1.54}, "r²SCAN's_range": [-2.41, -1.0], "r²SCAN's_standard_error": 0.71, "methods'_agreement_beyond_0.05_eV": {"on_each_member's_sign": {"agree": 2, "disagree": 0}, "on_each_pair's_order": {"agree": 1, "disagree": 0}}}}}, "hops": [{"hop": 1, "cell": 1, "between_sites_of": "Ta", "left_the_site": "With no vacancy beside it, the guest slid 1.2 Å off the site.", "no_binding": "The guest's places with and without the vacancy are 1.9 Å apart, so the difference between two sites would count as binding.", "doubts": ["Some of these results are doubtful; see the notes after them."], "barrier_eV": {"r²SCAN": 0.48, "PBEsol": 0.24, "RPBE": 0.36}, "end_over_start_eV": {"r²SCAN": -1.3, "PBEsol": -1.24, "RPBE": -1.12}, "substitution_energy_eV": {"r²SCAN": 1.22, "PBEsol": 1.14, "RPBE": 1.11}, "barrier_of_the_host's_own_atom_eV": {"r²SCAN": 1.83, "PBEsol": 1.65, "RPBE": 1.61}, "vacancy's_formation_energy_with_no_guest_eV": {"r²SCAN": 1.97, "PBEsol": 2.22, "RPBE": 1.62}, "barrier_in_VASP_on_the_same_structures_eV": {"r²SCAN": 0.49}, "log10_of_the_hop's_rate_per_s": {"100 °C": {"r²SCAN": 6.4, "PBEsol": 9.6, "RPBE": 8.0, "spread": 3.2}, "400 °C": {"r²SCAN": 9.5, "PBEsol": 11.3, "RPBE": 10.4, "spread": 1.8}}, "in_r²SCAN": {"with_no_vacancy": {"distance_from_the_site_Å": 1.2, "neighbours": {"Si": {"count": 1, "shortest_Å": 2.37, "mean_Å": 2.37}, "Ta": {"count": 4, "shortest_Å": 2.42, "mean_Å": 2.48}}, "charge_e": -1.35, "volume_Å³": 19.8, "moment_μB": 0.0}, "at_the_start": {"neighbours": {"Si": {"count": 2, "shortest_Å": 2.28, "mean_Å": 2.29}, "Ta": {"count": 2, "shortest_Å": 2.59, "mean_Å": 2.69}}, "charge_e": -1.27, "volume_Å³": 23.0, "moment_μB": 0.0, "atoms_near": "Si 0.10 -0.92 2.08; Si -1.57 -1.68 0.08; Ta -1.73 1.91 0.18; N 1.95 1.82 0.38; Ta 0.57 1.81 2.04; N -1.66 1.25 -1.92; N -1.64 1.68 2.34; Ta 1.20 -3.00 -0.80; Si 3.10 -1.16 -0.35; Ta -3.13 -0.06 -1.49; N -0.57 3.40 -0.73; Si 2.23 -2.05 1.87"}, "at_the_top": {"neighbours": {"Si": {"count": 2, "shortest_Å": 2.37, "mean_Å": 2.43}, "Ta": {"count": 1, "shortest_Å": 2.55, "mean_Å": 2.55}}, "charge_e": -0.86, "volume_Å³": 22.3, "moment_μB": 0.0, "atoms_near": "Si -1.98 -1.15 0.63; Si -0.36 -0.22 2.46; Ta 0.70 -2.44 -0.21; Si 2.63 -0.59 0.35; N 1.45 2.41 1.04; N -2.07 1.80 -1.23; Ta 2.62 1.83 -0.61; Ta 2.32 -0.69 -2.42; Si 1.79 -1.52 2.51; Ta -2.21 2.51 0.79"}, "moving_most_across_the_top": "the guest", "at_the_end": {"neighbours": {"Ta": {"count": 4, "shortest_Å": 2.4, "mean_Å": 2.48}}, "charge_e": -1.15, "volume_Å³": 20.6, "moment_μB": 0.0}, "jump_Å": 2.83, "neighbours_left_behind": 4, "other_atoms_that_moved_over_1_Å": ["N 1.2"], "band": [[0.0, 0.0], [0.9, 0.48], [1.9, -0.92], [2.4, -0.3], [3.0, -0.72], [3.0, -0.71], [2.8]], "other_bands'_tops_eV": ["0.48"], "moved_with_spin": false, "rise_in_the_cell's_pressure_from_start_to_top_GPa": -0.54, "estimated_change_at_a_relaxed_volume_eV": {"barrier": 0.01}}, "notes_on_the_results": {"doubts": ["At the end, the guest lies over 1 Å from its place in the hop of the host's own atom."]}}, {"hop": 2, "cell": 1, "between_sites_of": "Ta", "doubts": ["Some of these results are doubtful; see the notes after them."], "barrier_eV": {"r²SCAN": 0.31, "PBEsol": 0.35, "RPBE": 0.25}, "end_over_start_eV": {"r²SCAN": -0.61, "PBEsol": -0.59, "RPBE": -0.61}, "substitution_energy_eV": {"r²SCAN": 2.61, "PBEsol": 2.34, "RPBE": 2.25}, "binding_to_the_vacancy_eV": {"r²SCAN": 0.55, "PBEsol": 0.37, "RPBE": 0.42}, "activation_over_the_host's_own_atom_eV": {"r²SCAN": -2.41, "PBEsol": -2.19, "RPBE": -2.13}, "barrier_of_the_host's_own_atom_eV": {"r²SCAN": 2.17, "PBEsol": 2.18, "RPBE": 1.96}, "vacancy's_formation_energy_with_no_guest_eV": {"r²SCAN": 1.05, "PBEsol": 1.35, "RPBE": 0.87}, "log10_of_the_hop's_rate_per_s": {"100 °C": {"r²SCAN": 8.7, "PBEsol": 8.1, "RPBE": 9.5, "spread": 1.4}, "400 °C": {"r²SCAN": 10.8, "PBEsol": 10.5, "RPBE": 11.3, "spread": 0.8}}, "in_r²SCAN": {"with_no_vacancy": {"distance_from_the_site_Å": 0.4, "neighbours": {"N": {"count": 1, "shortest_Å": 1.77, "mean_Å": 1.77}, "Si": {"count": 2, "shortest_Å": 2.45, "mean_Å": 2.45}, "Ta": {"count": 3, "shortest_Å": 2.72, "mean_Å": 2.83}}, "charge_e": -0.03, "volume_Å³": 16.2, "moment_μB": 0.0}, "at_the_start": {"neighbours": {"N": {"count": 1, "shortest_Å": 1.78, "mean_Å": 1.78}, "Si": {"count": 2, "shortest_Å": 2.39, "mean_Å": 2.4}, "Ta": {"count": 2, "shortest_Å": 2.77, "mean_Å": 2.8}}, "charge_e": -0.07, "volume_Å³": 18.3, "moment_μB": 0.0}, "at_the_top": {"neighbours": {"Si": {"count": 2, "shortest_Å": 2.23, "mean_Å": 2.25}, "Ta": {"count": 2, "shortest_Å": 2.85, "mean_Å": 2.93}}, "charge_e": -1.16, "volume_Å³": 22.6, "moment_μB": 0.0, "atoms_near": "Si -2.16 -0.54 0.16; Si -0.24 1.46 1.71; N 1.74 -1.57 1.20; N 0.10 1.79 -2.01; Ta 0.14 -1.30 2.54; Si -0.70 -2.51 -1.30; Ta -0.77 2.87 -0.42; Ta 2.53 0.29 2.00"}, "moving_most_across_the_top": "the guest", "at_the_end": {"neighbours": {"Si": {"count": 2, "shortest_Å": 2.2, "mean_Å": 2.26}, "Ta": {"count": 3, "shortest_Å": 2.51, "mean_Å": 2.59}}, "charge_e": -1.46, "volume_Å³": 20.1, "moment_μB": 0.0}, "jump_Å": 3.66, "neighbours_left_behind": 5, "other_atoms_that_moved_over_1_Å": [], "band": [[0.0, 0.0], [0.7, 0.35], [1.5, 0.01], [2.0, -0.57], [2.4, -1.15], [2.6, -0.22], [2.8, -0.27], [3.7, -0.8]], "band's_warnings": ["neb_end_point"], "other_bands'_tops_eV": ["0.54 (unfinished)"], "moved_with_spin": false, "rise_in_the_cell's_pressure_from_start_to_top_GPa": 0.15, "estimated_change_at_a_relaxed_volume_eV": {"barrier": 0.0}}, "notes_on_the_results": {"doubts": ["Between its ends the band dips 0.3 eV below both, so the barrier isn't that of leaving the lowest state on the way.", "At the end, the guest lies over 1 Å from its place in the hop of the host's own atom."]}}, {"hop": 3, "cell": 2, "between_sites_of": "Ta", "barrier_eV": {"r²SCAN": 0.13, "PBEsol": 0.1, "RPBE": 0.11}, "end_over_start_eV": {"r²SCAN": -0.32, "PBEsol": -0.25, "RPBE": -0.32}, "substitution_energy_eV": {"r²SCAN": 1.76, "PBEsol": 1.71, "RPBE": 1.62}, "binding_to_the_vacancy_eV": {"r²SCAN": -0.27, "PBEsol": -0.11, "RPBE": -0.23}, "activation_over_the_host's_own_atom_eV": {"r²SCAN": -1.0, "PBEsol": -1.25, "RPBE": -0.96}, "barrier_of_the_host's_own_atom_eV": {"r²SCAN": 1.39, "PBEsol": 1.46, "RPBE": 1.3}, "vacancy's_formation_energy_with_no_guest_eV": {"r²SCAN": 1.2, "PBEsol": 1.54, "RPBE": 0.99}, "log10_of_the_hop's_rate_per_s": {"100 °C": {"r²SCAN": 11.2, "PBEsol": 11.5, "RPBE": 11.5, "spread": 0.3}, "400 °C": {"r²SCAN": 12.2, "PBEsol": 12.4, "RPBE": 12.4, "spread": 0.2}}, "in_r²SCAN": {"with_no_vacancy": {"distance_from_the_site_Å": 0.6, "neighbours": {"N": {"count": 1, "shortest_Å": 1.72, "mean_Å": 1.72}, "Si": {"count": 2, "shortest_Å": 2.44, "mean_Å": 2.51}, "Ta": {"count": 4, "shortest_Å": 2.47, "mean_Å": 2.79}}, "charge_e": 0.15, "volume_Å³": 14.2, "moment_μB": 0.0}, "at_the_start": {"neighbours": {"N": {"count": 1, "shortest_Å": 1.72, "mean_Å": 1.72}, "Si": {"count": 3, "shortest_Å": 2.45, "mean_Å": 2.53}, "Ta": {"count": 2, "shortest_Å": 2.8, "mean_Å": 3.0}}, "charge_e": 0.27, "volume_Å³": 16.6, "moment_μB": 0.0, "atoms_near": "N 0.81 -1.41 -0.58; Si 0.83 -0.03 2.30; Si -1.68 -0.01 -1.87; N -0.90 2.09 1.25; Si 0.15 1.59 -2.07; Ta -2.51 1.00 0.71; N 2.84 0.71 -0.69; Ta -0.45 -2.45 -2.02; Ta 2.72 -1.12 -1.59; Ta 2.87 1.46 1.23; Ta 1.68 -3.07 0.42; Si 0.20 -2.44 2.59"}, "at_the_top": {"neighbours": {"N": {"count": 1, "shortest_Å": 1.71, "mean_Å": 1.71}, "Si": {"count": 1, "shortest_Å": 2.25, "mean_Å": 2.25}, "Ta": {"count": 1, "shortest_Å": 2.74, "mean_Å": 2.74}}, "charge_e": 0.11, "volume_Å³": 17.7, "moment_μB": 0.0, "atoms_near": "N 0.90 -1.09 -0.97; Si 1.03 0.31 1.97; N -0.79 2.40 0.85; Ta -2.38 1.32 0.26; Si -1.53 0.32 -2.31; Si 0.28 -2.12 2.11; Si 0.10 2.07 -2.47; Ta -0.34 -2.09 -2.45; N 2.92 1.03 -1.07; Ta 1.80 -2.80 0.00; N -1.87 -2.63 -1.09; Ta 2.77 -0.79 -1.99; N -3.51 -0.58 0.36"}, "moving_most_across_the_top": "the guest", "at_the_end": {"neighbours": {"N": {"count": 1, "shortest_Å": 1.76, "mean_Å": 1.76}, "Si": {"count": 2, "shortest_Å": 2.22, "mean_Å": 2.29}, "Ta": {"count": 2, "shortest_Å": 2.75, "mean_Å": 2.95}}, "charge_e": -0.28, "volume_Å³": 18.0, "moment_μB": 0.0}, "jump_Å": 1.14, "neighbours_left_behind": 3, "other_atoms_that_moved_over_1_Å": [], "band": [[0.0, 0.0], [0.1, 0.02], [0.3, 0.1], [0.6, 0.19], [0.8, 0.04], [1.0, -0.2], [1.1, -0.26]], "moved_with_spin": false, "rise_in_the_cell's_pressure_from_start_to_top_GPa": 0.0, "estimated_change_at_a_relaxed_volume_eV": {"barrier": 0.0}}}, {"hop": 4, "cell": 3, "between_sites_of": "Ta", "no_binding": "The guest's places with and without the vacancy are 1.1 Å apart, so the difference between two sites might count as binding.", "barrier_eV": {"r²SCAN": 0.7, "PBEsol": 0.58, "RPBE": 0.55}, "end_over_start_eV": {"r²SCAN": 0.17, "PBEsol": 0.24, "RPBE": 0.12}, "substitution_energy_eV": {"r²SCAN": 1.52, "PBEsol": 1.22, "RPBE": 1.44}, "barrier_of_the_host's_own_atom_eV": {"r²SCAN": 1.68, "PBEsol": 1.61, "RPBE": 1.57}, "log10_of_the_hop's_rate_per_s": {"100 °C": {"r²SCAN": 3.4, "PBEsol": 5.1, "RPBE": 5.5, "spread": 2.1}, "400 °C": {"r²SCAN": 7.9, "PBEsol": 8.8, "RPBE": 9.0, "spread": 1.1}}, "in_r²SCAN": {"with_no_vacancy": {"distance_from_the_site_Å": 0.5, "neighbours": {"N": {"count": 2, "shortest_Å": 1.74, "mean_Å": 1.78}, "Ta": {"count": 4, "shortest_Å": 2.67, "mean_Å": 2.81}}, "charge_e": 0.8, "volume_Å³": 13.2, "moment_μB": 0.0}, "at_the_start": {"neighbours": {"N": {"count": 1, "shortest_Å": 1.74, "mean_Å": 1.74}, "Si": {"count": 1, "shortest_Å": 2.5, "mean_Å": 2.5}, "Ta": {"count": 5, "shortest_Å": 2.6, "mean_Å": 2.8}}, "charge_e": -0.04, "volume_Å³": 17.4, "moment_μB": 0.0}, "at_the_top": {"neighbours": {"Si": {"count": 1, "shortest_Å": 2.26, "mean_Å": 2.26}, "Ta": {"count": 2, "shortest_Å": 2.54, "mean_Å": 2.56}}, "charge_e": -1.02, "volume_Å³": 21.7, "moment_μB": 0.0, "atoms_near": "Si -1.44 -1.65 -0.56; Ta -0.64 0.22 2.45; Ta 0.40 1.51 -2.05; Si 0.36 -2.82 0.27; N -0.54 2.21 1.88; Si -0.79 -0.73 -2.80; N 1.88 0.30 -2.42; Si 2.51 -0.33 1.87; N 0.10 3.09 -0.80; N 2.50 2.01 -0.04; Ta 1.71 2.24 1.94; Si -2.82 2.11 -0.38; N -1.25 -1.78 2.83"}, "moving_most_across_the_top": "the guest", "at_the_end": {"neighbours": {"Si": {"count": 2, "shortest_Å": 2.28, "mean_Å": 2.4}, "Ta": {"count": 4, "shortest_Å": 2.55, "mean_Å": 2.74}}, "charge_e": null, "moment_μB": 0.0}, "jump_Å": 2.83, "neighbours_left_behind": 6, "other_atoms_that_moved_over_1_Å": [], "band": [[0.0, 0.0], [0.3, 0.19], [0.8, 0.23], [0.9, 0.32], [1.3, 0.31], [1.5, 0.19], [1.5, 0.42], [1.8, 0.71], [2.3, 0.36], [2.7, 0.06], [2.8, 0.19]], "band's_warnings": ["neb_end_point"], "other_bands'_tops_eV": ["1.61"], "moved_with_spin": false, "rise_in_the_cell's_pressure_from_start_to_top_GPa": 0.03, "estimated_change_at_a_relaxed_volume_eV": {"barrier": 0.0}}}], "run_times": ["r²SCAN relaxations and elastic bands in our DFT code, for a hop into a vacancy, 4 runs (109 atoms): 32 to 40 s each on one H200.", "searches for lower electronic states, and single points in r²SCAN, PBEsol and RPBE, in our DFT code, 7 runs (109 to 110 atoms): 40 to 133 s each on one H200.", "a search for paths on the learned potential PET-MAD-S 1.6, 4 runs (109 atoms): 24 to 635 s each on 4 vCPUs (Intel Xeon).", "r²SCAN relaxations and elastic bands in our DFT code, for a hop into a vacancy, 4 runs (109 atoms): 30 to 151 s each on one H100.", "searches for lower electronic states, and single points in r²SCAN, PBEsol and RPBE, in our DFT code, 8 runs (109 to 110 atoms): 40 to 145 s each on one H100.", "r²SCAN relaxations in our DFT code, of a guest on the host's site, 4 runs (110 atoms): 391 to 1,999 s each on 8 vCPUs (AMD EPYC, Intel Xeon).", "r²SCAN relaxation of an element's crystal in our DFT code, 2 runs (1 to 4 atoms): 11 to 27 s each on 8 vCPUs (AMD EPYC).", "PBEsol relaxation of an element's crystal in our DFT code, 2 runs (1 to 4 atoms): 8 to 21 s each on 8 vCPUs (AMD EPYC).", "RPBE relaxation of an element's crystal in our DFT code, 2 runs (1 to 4 atoms): 9 to 36 s each on 8 vCPUs (AMD EPYC)."]}